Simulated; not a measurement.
{"material": "AgTaO₃/La₀.₅Y₀.₅Al₀.₂₅In₀.₇₅O₃ on GdScO₃(001)", "family": "junctions of perovskite oxides", "design": {"substrate": "GdScO3", "face": "001", "first": "AgTaO3", "second": "La0.5Y0.5Al0.25In0.75O3"}, "junction": "AgTaO₃/La₀.₅Y₀.₅Al₀.₂₅In₀.₇₅O₃ on GdScO₃(001)", "structure": "perovskite", "substrate": "GdScO₃", "face": "(001)", "method": {"program": "dft", "version": "0.2.0 for most permittivities and relaxations of superlattices", "settings": "PAW at 520 eV. Each layer is relaxed in r²SCAN as a strained bulk crystal. Its band edges are those of a dielectric-dependent hybrid, which is PBE0 with its share of exact exchange set once to the inverse of the layer's electronic permittivity in r²SCAN. r²SCAN adds the shifts from a finer k-mesh and from spin–orbit coupling. The potentials at the atoms of an r²SCAN superlattice line up the two layers, whose middles are held while the interfaces relax, and the barriers are the mean of its two interfaces'."}, "check_against_measurements": {"summary": "The barrier for holes was compared with five measured junctions (Schafranek et al., 2011; Treske et al., 2015; Baniecki et al., 2017; Kim et al., 2019; Hoffmann et al., 2026), which are too few for a verdict. Two of the five are photoemission values that their authors think 0.3 and 0.4 eV too small, and two more junctions were left out since laboratories disagree. Its mean error was 0.58 eV in a value, more than the measured values' mean size of 0.34 eV, and 0.43 eV in a change between two junctions, which beats predicting no change (0.73 eV) only through one of the five. Two barriers calculated as 1.1 eV were measured as 0.16 and 0.30 eV, and one calculated as −0.54 eV as 0.15 eV. HSE06, which hadn't been chosen beforehand, did better on the same five, with 0.37 eV in a value and 0.16 eV in a change. The barrier for electrons did worse than predicting no change, with a mean error of 1.2 eV on six junctions, whose values were derived from valence offsets and gaps, or from tunnelling fits that their authors call underestimates (Kim et al., 2017 and 2019; Cho et al., 2021). Alloys and the gaps are unchecked.", "properties": {"barrier for holes": {"bar": "missed, with too few cases, an error in a change of 0.43 eV, against a bar of 0.35 and 0.73 for predicting no change, and an error in a value of 0.58 eV, against a bar of 0.17", "least_change_taken_as_resolved": "0.75 eV"}}, "failed": {"barrier for electrons": "an error in a change of 0.83 eV, against a bar of 0.13 and 0.27 for predicting no change"}}, "warnings": "An alloy is one small ordered cell, the interfaces are undoped, and the atoms don't vibrate. Whether a layer could be grown, or would relax its strain, separate or take another structure, is untested. Each bulk layer keeps a centre of inversion, so a ferroelectric is calculated unpolarised. The superlattice's free planes can polarise. In five junctions with a titanate, barring their moves in the plane changed the r²SCAN line-up by up to 0.05 eV. Relaxed in the DFT code's r²SCAN, eleven alloys' lattice constants lay from 0.1% below to 0.8% above the interpolated ones, so an alloy's strains can be out by that much. Two B cations in equal amounts are in rock-salt order, whose gap may be far from a random alloy's. The layers share an AO plane at one interface and a BO₂ plane at the other, and the barriers are the mean of the two. Those planes leave no charge even where the cations' valences differ, so any electron gas is left out.", "definitions": "The barrier for electrons is the second layer's conduction edge less the first's, and that for holes is the first's valence edge less the second's. Of the four methods, the last is the result, and the only one that the check against measurements speaks of. The substrate only sets the lattice in the plane. Strain is positive under tension, against a lattice that in an alloy is interpolated linearly between calculated ones.", "barriers_from_the_first_layer_into_the_second_eV": {"r²SCAN": {"electrons": 1.429, "holes": 0.148}, "HSE06": {"electrons": 1.313, "holes": 0.017}, "dielectric-dependent hybrid": {"electrons": 1.473, "holes": 0.447}, "that hybrid with spin–orbit coupling": {"electrons": 1.493, "holes": 0.549}}, "calculated_alignment": "straddling (type I)", "layers": [{"material": "AgTaO₃", "is_an_ordered_model_of_an_alloy": false, "strains_along_the_cell_vectors_in_the_plane_percent": [0.85, 0.85], "principal_strains_in_the_plane_percent": [0.85, 0.85], "strain_along_the_growth_percent": -0.47, "mean_bonds_A": {"Ta–O": 1.995}, "mean_B_O_B_angles_degrees": {"in the plane": 163.7, "across the plane": 160.3}, "electronic_permittivity_r2scan": 5.93, "share_of_exact_exchange": 0.169, "orbitals_of_the_edges_r2scan": {"valence": {"O 2p": 0.445, "Ag 4d": 0.551}, "conduction": {"Ta 5d": 1.0}}, "gap_eV": {"r²SCAN": 2.294, "HSE06": 3.4, "dielectric-dependent hybrid": 3.402, "that hybrid with spin–orbit coupling": 3.28}, "structure_before_relaxing_A": {"symbols": ["O", "O", "O", "O", "O", "O", "O", "O", "O", "O", "O", "O", "Ta", "Ta", "Ta", "Ta", "Ag", "Ag", "Ag", "Ag"], "cell": [[5.601, 0.0, 0.0], [0.0, 5.601, 0.0], [0.0, 0.0, 7.81439]], "positions": [[1.260225, 1.540275, -0.195373], [4.060725, 1.260225, 0.195373], [1.540275, 4.340775, -0.195373], [4.340775, 4.060725, 0.195373], [0.280031, 0.0, 1.953597], [2.520469, 2.8005, 1.953597], [1.540275, 1.260225, 4.102568], [4.340775, 1.540275, 3.711822], [1.260225, 4.060725, 4.102568], [4.060725, 4.340775, 3.711822], [-0.280031, 0.0, 5.860792], [3.080531, 2.8005, 5.860792], [0.0, 0.0, 0.0], [2.8005, 2.8005, 0.0], [0.0, 0.0, 3.907195], [2.8005, 2.8005, 3.907195], [2.8005, 0.0, 1.953597], [0.0, 2.8005, 1.953597], [2.8005, 0.0, 5.860792], [0.0, 2.8005, 5.860792]]}, "structure_after_relaxing_A": {"symbols": ["O", "O", "O", "O", "O", "O", "O", "O", "O", "O", "O", "O", "Ta", "Ta", "Ta", "Ta", "Ag", "Ag", "Ag", "Ag"], "cell": [[5.601, 0.0, 0.0], [0.0, 5.601, 0.0], [0.0, 0.1029, 7.816765]], "positions": [[1.288426, 1.613581, 7.580333], [4.088926, 1.289819, 0.236432], [1.512074, 4.414081, 7.580333], [4.312574, 4.090319, 0.236432], [0.339712, 0.025725, 1.954191], [2.460788, 2.826225, 1.954191], [1.512074, 1.341269, 4.144815], [4.312574, 1.562131, 3.671951], [1.288426, 4.141769, 4.144815], [4.088926, 4.362631, 3.671951], [5.261288, 0.077175, 5.862574], [3.140212, 2.877675, 5.862574], [0.0, 0.0, -0.0], [2.8005, 2.8005, -0.0], [0.0, 0.05145, 3.908383], [2.8005, 2.85195, 3.908383], [2.805742, 0.025725, 1.954191], [-0.005242, 2.826225, 1.954191], [2.795258, 0.077175, 5.862574], [0.005242, 2.877675, 5.862574]]}}, {"material": "La₀.₅Y₀.₅Al₀.₂₅In₀.₇₅O₃", "is_an_ordered_model_of_an_alloy": true, "strains_along_the_cell_vectors_in_the_plane_percent": [-0.74, -0.74], "principal_strains_in_the_plane_percent": [-0.74, -0.74], "strain_along_the_growth_percent": 2.18, "mean_bonds_A": {"In–O": 2.156, "Al–O": 1.96}, "mean_B_O_B_angles_degrees": {"in the plane": 143.7, "across the plane": 143.4}, "electronic_permittivity_r2scan": 4.26, "share_of_exact_exchange": 0.235, "orbitals_of_the_edges_r2scan": {"valence": {"O 2p": 0.92, "In 4d": 0.061, "Y 4d": 0.009}, "conduction": {"O 2s": 0.268, "O 2p": 0.14, "In 5s": 0.311, "Al 3s": 0.022, "La 5s": 0.011, "La 6s": 0.134, "La 4f": 0.007, "Y 4s": 0.006, "Y 5s": 0.098}}, "gap_eV": {"r²SCAN": 3.871, "HSE06": 4.73, "dielectric-dependent hybrid": 5.322, "that hybrid with spin–orbit coupling": 5.321}, "structure_before_relaxing_A": {"symbols": ["O", "O", "O", "O", "O", "O", "O", "O", "O", "O", "O", "O", "In", "In", "In", "Al", "La", "Y", "La", "Y"], "cell": [[5.601, 0.0, 0.0], [0.0, 5.601, 0.0], [0.0, 0.0, 8.016854]], "positions": [[1.260225, 1.540275, -0.200406], [4.060725, 1.260225, 0.200406], [1.540275, 4.340775, -0.200406], [4.340775, 4.060725, 0.200406], [0.280071, 0.0, 2.004214], [2.520429, 2.8005, 2.004214], [1.260225, 1.540275, 4.208834], [4.060725, 1.260225, 3.808021], [1.540275, 4.340775, 4.208834], [4.340775, 4.060725, 3.808021], [-0.280071, 0.0, 6.012641], [3.080571, 2.8005, 6.012641], [0.0, 0.0, 0.0], [2.8005, 2.8005, 0.0], [0.0, 0.0, 4.008427], [2.8005, 2.8005, 4.008427], [2.8005, 0.0, 2.004214], [0.0, 2.8005, 2.004214], [2.8005, 0.0, 6.012641], [0.0, 2.8005, 6.012641]]}, "structure_after_relaxing_A": {"symbols": ["O", "O", "O", "O", "O", "O", "O", "O", "O", "O", "O", "O", "In", "In", "In", "Al", "La", "Y", "La", "Y"], "cell": [[5.601, 0.0, 0.0], [0.0, 5.601, 0.0], [-0.040409, 0.058825, 8.155331]], "positions": [[1.015393, 1.808474, 7.50321], [3.842973, 1.065339, 0.430001], [1.717618, 4.594486, 7.72533], [4.545198, 3.851351, 0.652122], [0.527826, 0.359587, 2.057494], [2.102518, 2.984533, 2.195138], [1.200561, 1.780438, 4.520772], [3.856994, 1.294772, 3.636048], [1.703597, 4.365053, 4.519284], [4.36003, 3.879387, 3.634559], [5.032765, -0.300762, 6.097837], [3.458073, 2.675292, 5.960194], [0.0, 0.0, 0.0], [2.8005, 2.8005, -0.0], [-0.020205, 0.029412, 4.077666], [2.780295, 2.829912, 4.077666], [2.844494, -0.262875, 2.089123], [-0.104701, 2.556434, 2.181241], [2.716097, 0.3217, 6.066208], [0.064292, 3.103391, 5.97409]]}}], "superlattice": {"thicknesses_A": {"AgTaO₃": 21.5, "La₀.₅Y₀.₅Al₀.₂₅In₀.₇₅O₃": 26.5}, "atoms_held": [1, 3, 6, 8, 11, 14, 17, 20, 23, 26, 29, 31, 34, 36, 39, 42, 45, 48, 51, 53, 56, 59, 63, 66, 70, 73, 76, 79, 82, 85, 89, 92, 95, 98, 102, 105, 108, 111, 115, 118], "structure_before_relaxing_A": {"symbols": ["O", "O", "O", "O", "O", "O", "O", "O", "O", "O", "O", "O", "O", "O", "O", "O", "O", "O", "O", "O", "O", "O", "O", "O", "O", "O", "O", "O", "O", "O", "O", "O", "O", "Ta", "Ta", "Ta", "Ta", "Ta", "Ta", "Ta", "Ta", "Ta", "Ta", "Ta", "Ag", "Ag", "Ag", "Ag", "Ag", "Ag", "Ag", "Ag", "Ag", "Ag", "Ag", "O", "O", "O", "O", "O", "O", "O", "O", "O", "O", "O", "O", "O", "O", "O", "O", "O", "O", "O", "O", "O", "O", "O", "O", "O", "O", "O", "O", "O", "O", "O", "O", "O", "O", "O", "O", "O", "O", "O", "In", "In", "In", "In", "In", "In", "In", "In", "In", "In", "Al", "Al", "Al", "La", "La", "La", "Y", "Y", "Y", "La", "La", "La", "La", "Y", "Y", "Y"], "cell": [[5.601, 0.0, 0.0], [0.0, 5.601, 0.0], [-0.131329, 0.474156, 48.00093]], "positions": [[1.157097, 1.984837, 47.764497], [1.288426, 1.613581, 7.580333], [1.288426, 1.716481, 15.397098], [4.088926, 1.392719, 8.053197], [4.088926, 1.495619, 15.869962], [1.380745, 4.785337, 47.764497], [1.512074, 4.414081, 7.580333], [1.512074, 4.516981, 15.397098], [4.312574, 4.193219, 8.053197], [4.312574, 4.296119, 15.869962], [0.339712, 0.025725, 1.954191], [0.339712, 0.128625, 9.770956], [0.339712, 0.231525, 17.587721], [2.460788, 2.826225, 1.954191], [2.460788, 2.929125, 9.770956], [2.460788, 3.032025, 17.587721], [1.512074, 1.341269, 4.144815], [1.512074, 1.444169, 11.96158], [1.512074, 1.547069, 19.778345], [4.312574, 1.562131, 3.671951], [4.312574, 1.665031, 11.488716], [4.312574, 1.767931, 19.305481], [1.288426, 4.141769, 4.144815], [1.288426, 4.244669, 11.96158], [1.288426, 4.347569, 19.778345], [4.088926, 4.362631, 3.671951], [4.088926, 4.465531, 11.488716], [4.088926, 4.568431, 19.305481], [5.261288, 0.077175, 5.862574], [5.261288, 0.180075, 13.679339], [3.140212, 2.877675, 5.862574], [3.140212, 2.980575, 13.679339], [3.140212, 3.083475, 21.496104], [0.0, 0.0, -0.0], [0.0, 0.1029, 7.816765], [0.0, 0.2058, 15.63353], [2.8005, 2.9034, 7.816765], [2.8005, 3.0063, 15.63353], [0.0, 0.05145, 3.908383], [0.0, 0.15435, 11.725148], [0.0, 0.25725, 19.541913], [2.8005, 2.85195, 3.908383], [2.8005, 2.95485, 11.725148], [2.8005, 3.05775, 19.541913], [2.805742, 0.025725, 1.954191], [2.805742, 0.128625, 9.770956], [2.805742, 0.231525, 17.587721], [-0.005242, 2.826225, 1.954191], [-0.005242, 2.929125, 9.770956], [-0.005242, 3.032025, 17.587721], [2.795258, 0.077175, 5.862574], [2.795258, 0.180075, 13.679339], [0.005242, 2.877675, 5.862574], [0.005242, 2.980575, 13.679339], [0.005242, 3.083475, 21.496104], [1.0457, 2.04733, 22.882815], [1.005291, 2.106155, 31.038146], [0.964882, 2.16498, 39.193477], [3.832871, 1.36302, 23.964937], [3.792462, 1.421845, 32.120268], [3.752053, 1.48067, 40.275599], [3.842973, 1.065339, 0.430001], [1.747925, 4.833342, 23.104935], [1.707516, 4.892167, 31.260266], [1.667107, 4.950992, 39.415597], [4.535096, 4.149032, 24.187058], [4.494687, 4.207857, 32.342389], [4.454278, 4.266682, 40.49772], [4.545198, 3.851351, 0.652122], [0.517724, 0.657268, 25.59243], [0.477315, 0.716093, 33.747761], [0.436906, 0.774918, 41.903092], [2.092416, 3.282214, 25.730074], [2.052007, 3.341039, 33.885405], [2.011598, 3.399864, 42.040736], [1.190459, 2.078119, 28.055708], [1.15005, 2.136944, 36.211039], [1.109641, 2.195769, 44.36637], [3.846892, 1.592453, 27.170984], [3.806483, 1.651278, 35.326315], [3.766074, 1.710103, 43.481646], [1.693495, 4.662734, 28.05422], [1.653086, 4.721559, 36.209551], [1.612677, 4.780384, 44.364882], [4.349928, 4.177068, 27.169495], [4.309519, 4.235893, 35.324826], [4.26911, 4.294718, 43.480157], [5.063072, 5.539094, 21.477442], [5.022663, 5.597919, 29.632773], [4.982254, 5.656744, 37.788104], [4.941845, 5.715569, 45.943435], [3.447971, 2.972973, 29.49513], [3.407562, 3.031798, 37.650461], [3.367153, 3.090623, 45.805792], [-0.010102, 0.297681, 23.534936], [-0.050511, 0.356506, 31.690267], [-0.09092, 0.415331, 39.845598], [2.790398, 3.098181, 23.534936], [2.749989, 3.157006, 31.690267], [2.70958, 3.215831, 39.845598], [2.8005, 2.8005, -0.0], [-0.030307, 0.327093, 27.612602], [-0.070716, 0.385918, 35.767933], [-0.111125, 0.444743, 43.923264], [2.770193, 3.127593, 27.612602], [2.729784, 3.186418, 35.767933], [2.689375, 3.245243, 43.923264], [2.834392, 5.635806, 25.624059], [2.793983, 5.694631, 33.77939], [2.753574, 5.753456, 41.934721], [5.486197, 2.854115, 25.716177], [5.445788, 2.91294, 33.871508], [5.405379, 2.971765, 42.026839], [2.746404, 0.560556, 21.445813], [2.705995, 0.619381, 29.601144], [2.665586, 0.678206, 37.756475], [2.625177, 0.737031, 45.911806], [0.05419, 3.401072, 29.509026], [0.013781, 3.459897, 37.664357], [-0.026628, 3.518722, 45.819688]]}, "structure_after_relaxing_A": {"symbols": ["O", "O", "O", "O", "O", "O", "O", "O", "O", "O", "O", "O", "O", "O", "O", "O", "O", "O", "O", "O", "O", "O", "O", "O", "O", "O", "O", "O", "O", "O", "O", "O", "O", "Ta", "Ta", "Ta", "Ta", "Ta", "Ta", "Ta", "Ta", "Ta", "Ta", "Ta", "Ag", "Ag", "Ag", "Ag", "Ag", "Ag", "Ag", "Ag", "Ag", "Ag", "Ag", "O", "O", "O", "O", "O", "O", "O", "O", "O", "O", "O", "O", "O", "O", "O", "O", "O", "O", "O", "O", "O", "O", "O", "O", "O", "O", "O", "O", "O", "O", "O", "O", "O", "O", "O", "O", "O", "O", "O", "In", "In", "In", "In", "In", "In", "In", "In", "In", "In", "Al", "Al", "Al", "La", "La", "La", "Y", "Y", "Y", "La", "La", "La", "La", "Y", "Y", "Y"], "cell": [[5.601, 0.0, 0.0], [0.0, 5.601, 0.0], [-0.131329, 0.474156, 48.00093]], "positions": [[0.945455, 1.975807, 47.377656], [1.288426, 1.613581, 7.580333], [1.311918, 1.691787, 15.347686], [4.088926, 1.392719, 8.053197], [4.129622, 1.542276, 15.865384], [1.407856, 4.853867, 47.393671], [1.512074, 4.414081, 7.580333], [1.485105, 4.494747, 15.38864], [4.312574, 4.193219, 8.053197], [4.269488, 4.34075, 15.876606], [0.415592, 0.06017, 1.912116], [0.339712, 0.128625, 9.770956], [0.3618, 0.291678, 17.563805], [2.414288, 2.840366, 2.004871], [2.460788, 2.929125, 9.770956], [2.405589, 2.997927, 17.562337], [1.540882, 1.318663, 4.169443], [1.512074, 1.444169, 11.96158], [1.294803, 1.73286, 19.832753], [4.356975, 1.558156, 3.655553], [4.312574, 1.665031, 11.488716], [4.014989, 1.457416, 19.33643], [1.311633, 4.149501, 4.160099], [1.288426, 4.244669, 11.96158], [1.587161, 4.635127, 19.778174], [4.130216, 4.360613, 3.650882], [4.088926, 4.465531, 11.488716], [4.33722, 4.305776, 19.145961], [5.260315, 0.079563, 5.858539], [5.261288, 0.180075, 13.679339], [3.14982, 2.888988, 5.869044], [3.140212, 2.980575, 13.679339], [3.216491, 3.051924, 21.38694], [-0.009188, -0.044773, 0.035371], [0.0, 0.1029, 7.816765], [0.007613, 0.152924, 15.618197], [2.8005, 2.9034, 7.816765], [2.795703, 2.94854, 15.623076], [0.020121, -0.033645, 3.94097], [0.0, 0.15435, 11.725148], [-0.028287, 0.333313, 19.507573], [2.824996, 2.75887, 3.870643], [2.8005, 2.95485, 11.725148], [2.821191, 3.177443, 19.507308], [2.819964, -0.051656, 1.966325], [2.805742, 0.128625, 9.770956], [2.79661, 0.208348, 17.507741], [0.022524, 2.737222, 1.935817], [-0.005242, 2.929125, 9.770956], [0.002662, 2.990974, 17.548069], [2.799939, 0.04989, 5.868427], [2.795258, 0.180075, 13.679339], [0.003482, 2.852774, 5.855328], [0.005242, 2.980575, 13.679339], [-0.04906, 3.186951, 21.728733], [1.189194, 1.887295, 23.014117], [1.005291, 2.106155, 31.038146], [0.963118, 2.165723, 39.189368], [3.883621, 1.306017, 23.886149], [3.792462, 1.421845, 32.120268], [3.732376, 1.470994, 40.264169], [3.912144, 0.891838, 0.112562], [1.89267, 4.881704, 23.363962], [1.707516, 4.892167, 31.260266], [1.665933, 4.95728, 39.434418], [4.546903, 4.121925, 24.309444], [4.494687, 4.207857, 32.342389], [4.44883, 4.269141, 40.527462], [4.691204, 3.802915, 0.087111], [0.518057, 0.633494, 25.644142], [0.477315, 0.716093, 33.747761], [0.41701, 0.796463, 41.908939], [2.138338, 3.247682, 25.804135], [2.052007, 3.341039, 33.885405], [2.002469, 3.395812, 42.050615], [1.198768, 2.075022, 28.079867], [1.15005, 2.136944, 36.211039], [1.071792, 2.206731, 44.396381], [3.870391, 1.586496, 27.213518], [3.806483, 1.651278, 35.326315], [3.727644, 1.702938, 43.505934], [1.711446, 4.655551, 28.080472], [1.653086, 4.721559, 36.209551], [1.569824, 4.780394, 44.340744], [4.378531, 4.157383, 27.237634], [4.309519, 4.235893, 35.324826], [4.238802, 4.310783, 43.528139], [5.179816, 5.628701, 21.390402], [5.023584, 5.592722, 29.65489], [4.982254, 5.656744, 37.788104], [4.983806, 5.802267, 45.974792], [3.450258, 2.96804, 29.524768], [3.407562, 3.031798, 37.650461], [3.297634, 3.107015, 45.800806], [0.02612, 0.19304, 23.572429], [-0.050511, 0.356506, 31.690267], [-0.098546, 0.422369, 39.848657], [2.795652, 3.062936, 23.66607], [2.749989, 3.157006, 31.690267], [2.706941, 3.216392, 39.846417], [2.835014, 2.784616, -0.04345], [-0.014784, 0.311989, 27.648379], [-0.070716, 0.385918, 35.767933], [-0.124704, 0.45837, 43.926004], [2.796692, 3.122838, 27.656431], [2.729784, 3.186418, 35.767933], [2.645931, 3.243187, 43.935627], [2.861078, 5.63653, 25.654887], [2.793983, 5.694631, 33.77939], [2.737811, 5.753547, 41.92843], [5.541358, 2.830287, 25.804402], [5.445788, 2.91294, 33.871508], [5.397341, 2.992823, 42.072256], [2.733251, 0.523632, 21.629289], [2.71425, 0.616868, 29.616702], [2.665586, 0.678206, 37.756475], [2.631648, 0.687866, 45.86423], [0.054566, 3.400011, 29.522088], [0.013781, 3.459897, 37.664357], [-0.06229, 3.537708, 45.911112]]}}, "run_times": ["r²SCAN relaxation of a strained layer in the DFT code, 4 runs (20 atoms): 18 to 92 s each on 16 vCPUs (AMD EPYC, Intel Xeon).", "r²SCAN bands and permittivity of a strained layer in the DFT code, 2 runs (20 atoms): 58 to 179 s each on 16 vCPUs (AMD EPYC, Intel Xeon).", "r²SCAN, HSE06, dielectric-dependent hybrid and spin–orbit levels of a strained layer in the DFT code, 2 runs (20 atoms): 108 to 203 s each on 16 vCPUs (AMD EPYC, Intel Xeon).", "r²SCAN relaxation of the superlattice (120 atoms): 267 s on 16 vCPUs (Intel Xeon)."]}